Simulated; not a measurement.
{"formula": "C14H28CoNa2O20", "space_group": "P-1", "property": "magnetic ordering temperature, exchange couplings and magnons", "method": {"name": "r²SCAN+U+rVV10 (U = 2.3 eV on Co) fit to collinear orders' energies, with a classical Monte Carlo", "program": "The DFT code and UppASD 6.0.2", "known_error": "On oxides and fluorides with a U it was mostly too low, and came within a quarter of the measured ordering temperature for 7 of 9 in our first test but only 1 of 11 in a second, where it gave 0.1 to 2 times the measured one, and it was far too high for a ferromagnetic iodide."}, "notes": ["These values belong to the calculated collinear order, which may well not be the real one, and another order would have others.", "The couplings are from the energies of collinear orders, with the relaxed crystal held. 12 runs were made, in cells of up to 130 atoms. The k-meshes have 12 points.", "The model leaves out anisotropy, which can hold a collinear order against a small gain.", "The Curie–Weiss temperature is much rougher than an ordering temperature, and can have the wrong sign where couplings compete.", "A coupling's neighbours are the number of such pairs that an atom of its first site has, on average.", "With the same couplings, quantum spins S would have mean-field and Curie–Weiss temperatures (S + 1)/S times as large as these classical ones.", "With a U the couplings and magnons may still be too strong. Classical spins order too low, which can hide that in the temperature.", "The remaining notes are on the crystal's structure and ground state.", "In our tests on oxides, the gap in r²SCAN with a U missed measured ones by 0.5 eV on average, and was about as often too wide as too narrow.", "r²SCAN+U+rVV10 can choose the wrong magnetic order, or give one to a crystal that really has none."], "caution": "Some of these results are doubtful; see the notes after them.", "structure": {"cell": {"a": 6.968, "b": 8.064, "c": 10.861, "alpha": 71.93, "beta": 75.85, "gamma": 78.42}, "sites": [["Na", "2i", 0.4343, 0.9205, 0.801], ["Co", "1a", 0, 0, 0], ["H", "2i", 0.0382, 0.8347, 0.8188], ["H", "2i", 0.0956, 0.7026, 0.9549], ["H", "2i", 0.1538, 0.1572, 0.3281], ["H", "2i", 0.1773, 0.9826, 0.293], ["H", "2i", 0.173, 0.157, 0.6782], ["H", "2i", 0.1708, 0.0175, 0.6129], ["H", "2i", 0.2397, 0.5991, 0.7218], ["H", "2i", 0.2736, 0.3861, 0.0628], ["H", "2i", 0.3129, 0.1346, 1.004], ["H", "2i", 0.3347, 0.9363, 0.08], ["H", "2i", 0.341, 0.2045, 0.4417], ["H", "2i", 0.3929, 0.7361, 0.4889], ["H", "2i", 0.3727, 0.3573, 0.3063], ["H", "2i", 0.4569, 0.3593, 0.949], ["C", "2i", 0.016, 0.625, 0.1892], ["C", "2i", 0.0338, 0.4819, 0.6702], ["C", "2i", 0.0455, 0.5381, 0.4329], ["C", "2i", 0.1829, 0.5849, 0.6417], ["C", "2i", 0.2105, 0.6317, 0.4082], ["C", "2i", 0.27, 0.661, 0.5107], ["C", "2i", 0.3408, 0.6862, 0.2746], ["O", "2i", 0.0057, 0.2091, 0.8263], ["O", "2i", 0.0601, 0.5516, 0.0984], ["O", "2i", 0.0758, 0.0803, 0.3116], ["O", "2i", 0.1178, 0.8168, 0.8872], ["O", "2i", 0.2611, 0.0916, 0.6188], ["O", "2i", 0.2891, 0.0184, 1.0009], ["O", "2i", 0.3695, 0.23, 0.3455], ["O", "2i", 0.3854, 0.8415, 0.2346], ["O", "2i", 0.3844, 0.3, 0.0369], ["O", "2i", 0.4038, 0.5723, 0.2119]], "relaxed_in": "r²SCAN+U+rVV10 (U = 2.3 eV on Co)", "starting_structure": "a measured one from the Crystallography Open Database"}, "values": {"curie_temperature_K": null, "mean_field_temperature_K": null, "curie_weiss_temperature_K": -1.4, "model_keeps_the_order": false, "magnon_bandwidth_meV": null, "mean_spins_with_what_they_induce_μB": {"Co": 3.0}, "chief_couplings": [{"pair": "Co–Co", "distance_Å": 6.97, "neighbours": 2, "J_meV": -0.18}, {"pair": "Co–Co", "distance_Å": 8.06, "neighbours": 2, "J_meV": -0.01}]}, "ground_state": {"method": "r²SCAN+U+rVV10", "program": "dft", "energy_above_hull_meV_per_atom": 73, "magnetic_order": "ferromagnetic", "kind_of_order_is_decided_in_this_method": false}, "notes_on_the_results": {"notes": ["They are fitted to E = −Σ J e·e over pairs of unit vectors, so a positive J favours parallel spins. There are 3 couplings, out to 10.9 Å, which take in those of longer bonds. Of the couplings, 1 is too small to tell from none, and taken as none. The fit misses the energies by 0.00 meV per spin, where those energies span 0.37 meV per spin. One of the orders lies 0.37 meV per spin below the calculated order.", "All of one atom's couplings add up to: Co −0.37 meV.", "Cooled in UppASD, the model ends in a spiral or canted state, 0.37 meV per spin below this order. In that state the Co–Co pairs at 6.97 Å that are parallel in this order have a mean cosine of −1.00, and the Co–Co pairs at 8.06 Å that are parallel in this order have a mean cosine of −1.00.", "In a classical Monte Carlo (UppASD) the cooled state orders at 0.24 K, against 1.4 K in mean field. Since that state isn't the collinear order that was calculated, neither of its temperatures is given as a value. In one direction its order has next to no stiffness, since its layers or chains are hardly coupled or since couplings cancel, and a lone layer or chain of such spins never quite orders. So the Monte Carlo's figure is only an estimate: the temperature at which the order spreads across the finite sample that was simulated, or across one of its layers. Whether and where the real crystal orders would depend on its anisotropy and on quantum fluctuations, which are left out.", "The remaining notes are on the crystal's structure and ground state.", "The magnetic order is undecided, since the lowest states are too close to rank with confidence."]}, "run_times": {"this_property": ["r²SCAN+U+rVV10 single point, 12 runs (130 atoms, 12 k-points, spin-polarised): 29 to 49 s each on 16 vCPUs (AMD EPYC), summing to 7.4 min.", "UppASD, classical Heisenberg Monte Carlo temperature scan with the model's ground state (1 spin and 2 couplings per cell, supercells of some thousands of spins): 26 s on 16 vCPUs (AMD EPYC).", "Together these used 2.1 vCPU-hours."]}}